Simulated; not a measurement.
{"formula": "Cu2TiS3", "space_group": "C2/m", "property": "orbital make-up of the electronic states", "method": {"name": "r²SCAN, with Löwdin's projections of the states", "program": "our DFT code", "known_error": "In our tests on 61 crystals, our DFT code and VASP agreed within 0.05 eV on a centre and 1 point on a share nine times in ten, but another choice of orbitals often changes a share by 10 to 60% of itself, and typically moves a centre by 0.1 eV, or by 0.3 for an early metal's d and 0.7 for a metal's p."}, "notes": ["Our DFT code projects the states on free atoms' orbitals, made orthogonal by Löwdin's method, and our own script averages over energy, so counts and shares are approximate.", "A shell's centre is the mean energy of the middle 80% of its filled states, over all its element's atoms, and its marks are the means around their 10% and 90% points. Its count includes its share of the bonds, so a formally empty shell has one too.", "Energies are from the valence-band top, and states are counted down to −12 eV, or −17 for Ti 3d and S 3p. A shell may have gaps between its marks, so its centre is a mean and needn't be a level. Weight in a distant band can pull a mark far out, and the centre too.", "The shares of the highest filled and the lowest empty state are means over any states that are degenerate with them. Those within 0.3 eV can differ, since a flatter band nearby can outweigh that state.", "The rest of the states lies in shells that aren't named, such as most elements' outer s, or in no orbital, as between the atoms. Most metals' empty p shells aren't projected on, so their neighbours' counts and shares take in part of that weight.", "The remaining notes are on the crystal's structure and ground state.", "r²SCAN puts Cu's and Ag's filled d levels too high, so such a compound's gap is typically 0.6 to 1.1 eV too narrow, and can close."], "values": {"filled_shells": {"Cu 3d": {"electrons_per_atom": 9.7, "centre_eV": -2.53, "lower_mark_eV": -4.4, "upper_mark_eV": -1.1}, "Ti 3d": {"electrons_per_atom": 2.7, "centre_eV": -3.03, "lower_mark_eV": null, "upper_mark_eV": -0.8}, "S 3p": {"electrons_per_atom": 4.7, "centre_eV": -3.75, "lower_mark_eV": -5.8, "upper_mark_eV": -0.9}}, "shares_within_0.3_eV_of_the_valence_band_top_percent": {"S 3p": 48, "Cu 3d": 38, "Ti 3d": 12, "the rest": 3}, "shares_within_0.3_eV_of_the_conduction_band_bottom_percent": {"Ti 3d": 74, "S 3p": 13, "Cu 3d": 5, "the rest": 8}, "shares_of_the_highest_filled_state_percent": {"S 3p": 58, "Cu 3d": 30, "Ti 3d": 10, "the rest": 2}, "shares_of_the_lowest_empty_state_percent": {"Ti 3d": 74, "S 3p": 13, "Cu 3d": 4, "the rest": 9}}, "structure": {"cell": {"a": 17.871, "b": 3.605, "c": 6.39, "beta": 93.38}, "sites": [["Cu", "4i", 0.0383, 0, 0.1761], ["Cu", "4i", 0.2952, 0, 0.5455], ["Ti", "4i", 0.3513, 0, 0.946], ["S", "4i", 0.0917, 0, 0.8541], ["S", "4i", 0.2424, 0, 0.2132], ["S", "4i", 0.4179, 0, 0.6464]], "relaxed_in": "r²SCAN", "starting_structure": "a calculated one from the Alexandria database"}, "ground_state": {"method": "r²SCAN", "program": "our DFT code", "energy_above_hull_meV_per_atom": 20, "magnetic_order": "none"}, "notes_on_the_results": {"notes": ["Part of Ti 3d lies far down, among the s bands, which pull its lower mark down to −7.8 eV, so that isn't given as a value."]}, "run_times": {"this_property": ["Our DFT code, r²SCAN single point with density of states (12 atoms, 320 k-points, 2,304-point k-mesh for the density of states): 53 s on 16 vCPUs (AMD EPYC)."]}}